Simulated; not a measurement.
{"formula": "K2USi6O15", "space_group": "C2/c", "property": "orbital make-up of the electronic states", "method": {"name": "r²SCAN+U (U = 1 eV on uranium), with Löwdin's projections of the states", "program": "dft", "known_error": "We haven't tested it with a U on an f shell, and without a U another choice of orbitals often changes a share by 10 to 60% of itself, and typically moves a centre by 0.1 eV, or by 0.3 for an early metal's d and 0.7 for a metal's p."}, "notes": ["The DFT code projects the states on free atoms' orbitals, made orthogonal by Löwdin's method, and our own script averages over energy, so counts and shares are approximate.", "A shell's centre is the mean energy of the middle 80% of its filled states, over all its element's atoms, and its marks are the means around their 10% and 90% points. Its count includes its share of the bonds, so a formally empty shell has one too.", "What a shell has below the lowest energy that is counted, as in the 2s bands of N, O and F, is left out, so its count can be short.", "Energies are from the valence-band top, and states are counted down to −12 eV, or −17 for K 3p. A shell may have gaps between its marks, so its centre is a mean and needn't be a level. Weight in a distant band can pull a mark far out, and the centre too.", "The U lowers the filled states of the shell that it acts on and raises the empty ones, so these figures depend on its size.", "In reality the 5f states of U are much changed by spin–orbit coupling and by correlation, which are left out, so their figures are only a rough guide.", "The shares of the highest filled and the lowest empty state are means over any states that are degenerate with them. Those within 0.3 eV can differ, since a flatter band nearby can outweigh that state.", "The rest of the states lies in shells that aren't named, such as most elements' outer s, or in no orbital, as between the atoms. Most metals' empty p shells aren't projected on, so their neighbours' counts and shares take in part of that weight.", "The d shell of U is wide enough to take in part of the neighbours' states, so its weight in the filled states can be too high.", "The remaining notes are on the crystal's structure and ground state.", "The ground state's moments on uranium are the spins alone, without the orbital moments that spin–orbit coupling brings. The real moments on uranium, and their order, may be quite different, or they may vanish.", "In our tests on UO₂, CeO₂ and CeF₃, the gap in r²SCAN+U was about 1 to 3 eV too narrow (against the measured gaps in Chen and Kaltsoyannis, J. Phys. Chem. C 126, 11426, 2022; Lukens et al., Chemical Science, 2023; and Itoh et al., Journal of Luminescence, 2009).", "With spin–orbit coupling a gap in r²SCAN+U is usually too narrow, so it needn't be nearer the real one than the gap without.", "r²SCAN+U can choose the wrong magnetic order, or give one to a crystal that really has none."], "caution": "The crystal's structure or ground state is in some doubt; see the notes after the results.", "values": {"filled_shells": {"K 3p": {"electrons_per_atom": 6.0, "centre_eV": -13.86, "lower_mark_eV": -13.9, "upper_mark_eV": -13.8}, "U 6d": {"electrons_per_atom": 1.4, "centre_eV": -5.39, "lower_mark_eV": -7.1, "upper_mark_eV": -3.6}, "U 5f": {"electrons_per_atom": 2.7, "centre_eV": -1.11, "lower_mark_eV": -4.7, "upper_mark_eV": 0.0}, "Si 3p": {"electrons_per_atom": 0.9, "centre_eV": -7.2, "lower_mark_eV": -9.8, "upper_mark_eV": -4.5}, "O 2p": {"electrons_per_atom": 5.1, "centre_eV": -5.24, "lower_mark_eV": -9.1, "upper_mark_eV": -3.3}}, "shares_within_0.3_eV_of_the_valence_band_top_percent": {"U 5f": 93, "O 2p": 6, "the rest": 1}, "shares_within_0.3_eV_of_the_conduction_band_bottom_percent": {"U 5f": 89, "O 2p": 7, "Si 3p": 1, "the rest": 3}, "shares_of_the_highest_filled_state_percent": {"U 5f": 90, "O 2p": 8, "the rest": 1}, "shares_of_the_lowest_empty_state_percent": {"U 5f": 89, "O 2p": 6, "Si 3p": 1, "the rest": 4}, "other_spins_edge_below_the_valence_band_top_eV": 2.95, "other_spins_edge_above_the_conduction_band_bottom_eV": 0.69, "top_and_bottom_have_opposite_spins": false}, "structure": {"cell": {"a": 17.799, "b": 8.706, "c": 11.909, "beta": 132.38}, "sites": [["K", "8f", 0.0777, 0.1785, 0.1544], ["U", "4e", 0, 0.8362, 0.25], ["Si", "8f", 0.0965, 0.4679, 0.4178], ["Si", "8f", 0.1646, 0.2631, 0.6847], ["Si", "8f", 0.226, 0.0321, 0.5735], ["O", "4e", 0, 0.395, 0.25], ["O", "8f", 0.0841, 0.3514, 0.9201], ["O", "8f", 0.0912, 0.1507, 0.6789], ["O", "8f", 0.0956, 0.3743, 0.535], ["O", "8f", 0.1087, 0.0209, 0.421], ["O", "8f", 0.2008, 0.4214, 0.4575], ["O", "8f", 0.2352, 0.371, 0.8341], ["O", "8f", 0.2437, 0.1664, 0.6856]], "relaxed_in": "r²SCAN+U (U = 1 eV on uranium)", "starting_structure": "a guess, made by putting other elements into another crystal's structure, and relaxing or resizing it with learned potentials"}, "ground_state": {"method": "r²SCAN+U", "program": "dft", "energy_above_hull_meV_per_atom": 0, "magnetic_order": "ferromagnetic", "kind_of_order_is_decided_in_this_method": false}, "notes_on_the_results": {"notes": ["The highest energy at which K 3p holds most of the states is −13.81 eV, and the next band begins 2.05 eV above that.", "The remaining notes are on the crystal's structure and ground state.", "The magnetic order is undecided, since the lowest states are too close to rank with confidence.", "The electrons with a U may settle in several states, and this is the lowest that a search found in this cell.", "The ground state's band edges weren't searched for again with spin–orbit coupling, so its gap with that may be too wide."]}, "run_times": {"this_property": ["r²SCAN+U single point with density of states (48 atoms, 4×4×4 k-mesh, 8×8×8 k-mesh for the density of states, spin-polarised): 11 min on 16 vCPUs (Intel Xeon)."]}}